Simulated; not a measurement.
{"formula": "C28H26N4O10S2", "space_group": "P-1", "property": "relaxed structure and formation energy", "method": {"name": "r²SCAN+rVV10", "program": "dft", "known_error": "On molecular and organic crystals with hydrogen in our tests, none with a Hubbard U, it put 14 formation energies 0.1 eV per atom below their measured enthalpies, and made volumes 5% too small, on average. Its competing phases and elements may have used any of our builds. Put on one zero, their energies agreed within 0.13 meV per atom in nine of ten, but about one magnetic run in fifty ended in another state."}, "notes": ["The hull is built from a list of measured and predicted phases of these elements, in the same method. Most of those were relaxed by a learned potential and then loosely by DFT, which in a few left the potential's cell as it was.", "The formation energy leaves out zero-point energy, which matters with so much hydrogen.", "The cohesive energy is relative to free atoms, and not to free molecules.", "An organic compound can lie far above the hull and still keep, since its bonds change only over high barriers.", "The groups are judged by their atoms' distances, and leave out bonds to metals.", "A label such as C1 counts that element's sites, in the structure's order.", "The formation energy is relative to graphite, H₂ molecules, O₂ molecules, N₂ molecules and orthorhombic S₈.", "Our list of phases has no other structure of this formula, so none was compared.", "In a crystal of molecules, the gap in r²SCAN+rVV10 was typically 35 to 45% narrower than by G₀W₀ in our tests."], "structure": {"cell": {"a": 5.484, "b": 7.868, "c": 15.741, "alpha": 81.38, "beta": 86.98, "gamma": 77.84}, "sites": [["C", "2i", 0.0018, 0.0201, 0.2684], ["C", "2i", 0.1253, 0.0698, 0.1939], ["C", "2i", 0.1551, 0.1672, 0.993], ["C", "2i", 0.1935, 0.6838, 0.8416], ["C", "2i", 0.1813, 0.2695, 0.065], ["C", "2i", 0.2255, 0.8754, 0.7095], ["C", "2i", 0.2568, 0.5607, 0.527], ["C", "2i", 0.3262, 0.7276, 0.7677], ["C", "2i", 0.3109, 0.3541, 0.6628], ["C", "2i", 0.3311, 0.1993, 0.9172], ["C", "2i", 0.3434, 0.9218, 0.6271], ["C", "2i", 0.3417, 0.6327, 0.4482], ["C", "2i", 0.3802, 0.0533, 0.4973], ["C", "2i", 0.4136, 0.4278, 0.5792], ["H", "2i", 0.0354, 0.799, 0.0308], ["H", "2i", 0.083, 0.9005, 0.3088], ["H", "2i", 0.0672, 0.6048, 0.5492], ["H", "2i", 0.0861, 0.5941, 0.219], ["H", "2i", 0.1226, 0.4106, 0.0478], ["H", "2i", 0.1961, 0.0264, 0.0162], ["H", "2i", 0.2607, 0.5671, 0.8869], ["H", "2i", 0.2171, 0.7348, 0.4085], ["H", "2i", 0.3044, 0.9964, 0.1744], ["H", "2i", 0.2905, 0.6199, 0.1471], ["H", "2i", 0.3742, 0.2435, 0.0851], ["H", "2i", 0.3972, 0.1993, 0.7723], ["H", "2i", 0.5053, 0.6418, 0.7574], ["O", "2i", 0.0884, 0.3952, 0.6814], ["O", "2i", 0.1785, 0.5429, 0.1714], ["O", "2i", 0.3123, 0.1194, 0.8542], ["O", "2i", 0.4809, 0.2969, 0.9219], ["O", "2i", 0.4763, 0.2449, 0.7127], ["N", "2i", 0.0307, 0.2178, 0.1413], ["N", "2i", 0.2271, 0.0402, 0.566], ["S", "2i", 0.3496, 0.1789, 0.3978]], "relaxed_in": "r²SCAN+rVV10", "before_relaxation": {"source": "a measured one from the Crystallography Open Database", "space_group": "P-1", "cell": {"a": 5.648, "b": 8.162, "c": 15.841, "alpha": 81.03, "beta": 85.54, "gamma": 76.68}, "sites": [["C", "2i", 0.0046, 0.0173, 0.2691], ["C", "2i", 0.128, 0.0639, 0.1946], ["C", "2i", 0.1585, 0.1658, 0.9936], ["C", "2i", 0.1781, 0.6948, 0.8384], ["C", "2i", 0.187, 0.2574, 0.0653], ["C", "2i", 0.2155, 0.8803, 0.7082], ["C", "2i", 0.2623, 0.5589, 0.5273], ["C", "2i", 0.3093, 0.7363, 0.7644], ["C", "2i", 0.3121, 0.3622, 0.664], ["C", "2i", 0.3228, 0.2041, 0.9156], ["C", "2i", 0.3379, 0.9252, 0.6254], ["C", "2i", 0.3475, 0.6269, 0.4484], ["C", "2i", 0.3859, 0.0526, 0.4972], ["C", "2i", 0.4138, 0.4315, 0.5793], ["H", "2i", 0.0097, 0.8019, 0.0227], ["H", "2i", 0.0686, 0.9171, 0.3044], ["H", "2i", 0.1018, 0.5989, 0.5456], ["H", "2i", 0.1123, 0.5718, 0.2105], ["H", "2i", 0.1367, 0.379, 0.0475], ["H", "2i", 0.1962, 0.0443, 0.0131], ["H", "2i", 0.2408, 0.5975, 0.8759], ["H", "2i", 0.2442, 0.712, 0.414], ["H", "2i", 0.2758, 0.9948, 0.1797], ["H", "2i", 0.2958, 0.6022, 0.1507], ["H", "2i", 0.3572, 0.2319, 0.0789], ["H", "2i", 0.4019, 0.2181, 0.7562], ["H", "2i", 0.4603, 0.6679, 0.7523], ["O", "2i", 0.1011, 0.4122, 0.6861], ["O", "2i", 0.2038, 0.5343, 0.1693], ["O", "2i", 0.3095, 0.1278, 0.8535], ["O", "2i", 0.4525, 0.3043, 0.9179], ["O", "2i", 0.4669, 0.2455, 0.7096], ["N", "2i", 0.0385, 0.2073, 0.1431], ["N", "2i", 0.2279, 0.0417, 0.5657], ["S", "2i", 0.363, 0.1761, 0.3986]]}}, "values": {"formation_energy_eV_per_atom": -0.32, "energy_above_hull_meV_per_atom": 201, "cohesive_energy_eV_per_atom": 5.04, "band_gap_eV": 2.04, "gap_is_direct": true, "least_direct_gap_eV": 2.04, "density_g_per_cm3": 1.63, "volume_Å3_per_atom": 9.38, "magnetic_order": "none", "covalent_groups_of_non_metals_per_formula_unit": {"C20H16N4O4S2": 1, "C8H6O4": 1, "H2O": 2}, "dimensions_of_bonding": 0, "is_polar": false, "nearest_neighbours_Å": {"H–O": 0.97, "C–H": 1.08, "C–O": 1.23, "C–N": 1.32, "C–C": 1.37, "C–S": 1.72}, "neighbours": {"C1, C7, C8 and C12": "1 H at 1.08 to 1.09 Å and 2 C at 1.37 to 1.40 Å (C–C–C 120 to 121°)", "C2 and C4": "1 H at 1.08 Å, 1 N at 1.35 Å and 1 C at 1.37 to 1.38 Å (N–C–C 121°)", "C3": "2 H at 1.09 Å (107° apart) and 2 C at 1.51 and 1.52 Å (C–C–C 113°)", "C5": "2 H at 1.09 Å (107° apart), 1 N at 1.48 Å and 1 C at 1.51 Å (N–C–C 111°)", "C6 and C14": "3 C at 1.39 to 1.49 Å", "C9 and C10": "2 O at 1.23 to 1.31 Å (124 to 126° apart) and 1 C at 1.49 to 1.52 Å", "C11 and C13": "1 N at 1.32 to 1.34 Å, 1 C at 1.40 to 1.45 Å (N–C–C 118 to 123°) and 1 S at 1.72 to 1.75 Å", "H1, H2, H3, H5, H6, H7, H8, H9, H11 and H13": "1 C at 1.08 to 1.09 Å", "H4 and H10": "1 O at 0.97 to 0.98 Å, facing 1 O at 1.78 to 1.80 Å (O–H···O 159 to 160°)", "H12": "1 O at 1.06 Å, facing 1 O at 1.45 Å (O–H···O 173°)", "O1, O3 and O4": "1 C at 1.23 to 1.27 Å", "O2": "2 H at 0.97 and 0.98 Å (108° apart)", "O5": "1 H at 1.06 Å and 1 C at 1.31 Å", "N1": "3 C (2 at 1.35 and 1 at 1.48 Å)", "N2": "2 C at 1.32 and 1.34 Å (109° apart)", "S": "2 C at 1.72 and 1.75 Å (88° apart)"}, "lowest_mixture_of_other_formulas": [{"formula": "C", "share_of_atoms": 0.379}, {"formula": "(NH4)2CO3·H2O", "space_group": "Pnma", "share_of_atoms": 0.364, "formation_energy_eV_per_atom": -0.855, "structure_is_from": "OQMD"}, {"formula": "H2O", "space_group": "R-3", "share_of_atoms": 0.15, "formation_energy_eV_per_atom": -1.067, "structure_is_from": "the Materials Project"}, {"formula": "(NH4)2S5", "space_group": "P2_1/c", "share_of_atoms": 0.08, "formation_energy_eV_per_atom": -0.3, "structure_is_from": "the Materials Project"}, {"formula": "(NH4)2SO4", "space_group": "Pna2_1", "share_of_atoms": 0.027, "formation_energy_eV_per_atom": -0.92, "structure_is_from": "the Materials Project"}], "energy_above_that_mixture_meV_per_atom": 201}, "measured": ["Measured at 273 K: a = 5.648 Å, b = 8.162 Å, c = 15.841 Å, α = 81.03°, β = 85.54° and γ = 76.68° (Yang et al., CrystEngComm, 2023; COD 7247405). The relaxed volume is 6.4% smaller. In the measured cell, the relaxed fractional coordinates put every atom but H within 0.20 Å of its measured place, and every H within 0.30 Å. A measured place of H is often rough, above all where it was found with X-rays, which hardly see H and put it too near the atom that it is bonded to."], "notes_on_the_results": {"notes": ["DFT reaches this structure both by itself and after a learned potential has taken the relaxation's first steps. No distortion of lower symmetry was looked for, except any that an order of spins or orbitals brings, so the crystal may be unstable against one.", "Its volume ends 6% smaller than in the measured structure from which it began. The calculation leaves out thermal and zero-point expansion.", "The strongest bonds, judged by their lengths, form separate C₂₀H₁₆O₄N₄S₂, C₈H₆O₄ and H₂O groups, and the shortest contact between those is H–O at 1.45 Å. Between atoms other than H it is O–O at 2.50 Å.", "No moments survive from a start with parallel spins.", "The band gap is direct, at the zone-boundary point k = (0.5, 0.5, 0.5). The valence bands are as high at the zone-boundary point k = (0.5, 0.5, 0), to within 0.01 eV. Here k is in the reciprocal axes of the conventional cell."]}, "run_times": {"relaxation_and_ground_state": ["The learned potential PET-MAD, first guess at the structure, which DFT may not use (70 atoms): 55 s on 4 vCPUs (AMD EPYC).", "r²SCAN+rVV10 single point, 2 runs (70 atoms, 18 k-points, spin-polarised): 18 s each on 16 vCPUs (Intel Xeon).", "r²SCAN+rVV10 relaxation, 3 runs (70 atoms): from 45 s (72 k-points, 2 steps) to 87 s (18 k-points, 15 steps) on 16 vCPUs (Intel Xeon), summing to 3.3 min.", "r²SCAN+rVV10 single point with band energies, 2 runs (70 atoms, 18 k-points): 45 s (bands at 40 k-points) and 61 s (bands at 72 k-points) on 16 vCPUs (Intel Xeon).", "Together these used 95 vCPU-minutes."]}}